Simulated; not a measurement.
{"formula": "SbAsSe3", "space_group": "Pnma", "property": "point defect", "of": {"defect": "Sb vacancy"}, "method": {"name": "HSE06 supercell at one k-point, with the atoms held where r²SCAN+rVV10 left them after a search in PBEsol, and corrected for its size", "program": "VASP 6.6.1, with our DFT code for the band gap and the permittivities, and pydefect 0.10.1 for the correction"}, "notes": ["Charges from +1 to −3 were calculated, in a supercell of 60 atoms whose images lie 9.6 Å apart. There, at one mean-value k-point, away from Γ, VASP relaxed 30 defect structures with PBEsol, and then, with r²SCAN+rVV10, the best at each charge that the defect held. A relaxation stops, often at its first step in the second functional, once it is predicted to gain under 4 meV more in the first or 8 meV in the second, and that gain is counted. One that runs out of steps may have up to 50 meV left. The size correction (after Kumagai and Oba) uses a static permittivity of 23 to 132 by axis.", "At a charge of −1 or above, the vacancy's holes can bond the anions around it in many ways. So further starting structures brought those anions together, or moved one towards the empty site. The most promising new structures, if any, were also relaxed in r²SCAN+rVV10, and count where it finds them clearly lower. A still lower one isn't ruled out.", "The remaining notes are on the crystal's structure and ground state.", "Without spin–orbit coupling, a narrow gap in r²SCAN+rVV10 of a compound of Sb, Te, Hg or Tl can be too wide as well as too narrow."], "caution": "Some of these results are doubtful; see the notes after them.", "values": {"host_band_gap_eV": 0.93, "stable_charges": null, "transition_levels": [{"charges": "+1/-1", "above_valence_band_eV": null, "below_conduction_band_eV": null}, {"charges": "-1/-3", "above_valence_band_eV": 0.44, "below_conduction_band_eV": 0.49}]}, "structure": {"cell": {"a": 9.62, "b": 3.872, "c": 13.866}, "sites": [["Sb", "4c", 0.0293, 0.25, 0.1361], ["As", "4c", 0.1468, 0.25, 0.555], ["Se", "4c", 0.1656, 0.25, 0.9725], ["Se", "4c", 0.2991, 0.25, 0.7099], ["Se", "4c", 0.5023, 0.25, 0.1199]], "relaxed_in": "r²SCAN+rVV10", "starting_structure": "a calculated one from the Alexandria database"}, "ground_state": {"method": "r²SCAN+rVV10", "program": "our DFT code", "energy_above_hull_meV_per_atom": 14, "magnetic_order": "none"}, "notes_on_the_results": {"notes": ["VASP then ran HSE06 on five of the defect's structures and on the perfect cell, with the atoms held. Those are the states that were stable in r²SCAN or might become so, and the hybrid hasn't tested any other charge. The valence-band top is the perfect cell's highest level, moved by r²SCAN's step from its k-point to the true top, and the gap of 0.9 eV is HSE06's by our DFT code. These values leave out spin–orbit coupling, which narrows the ground state's gap by 0.03 eV.", "As the Fermi level rises through the gap, the defect's charge seems to go from +1 to −1, then −3. (+1/−1) isn't settled: at a charge of 0, its hole might trap itself in so polar a crystal, and no distortion that would trap it was calculated. Whatever that state's energy, the charges +1 and −1 cross 0.42 eV above the valence-band top and 0.51 eV below the conduction-band bottom, so the acceptor level is at least that deep. The charge of +1 may not be stable at all, since the state at a charge of 0 may lie lower. (−1/−3) lies 0.44 eV above the valence-band top and 0.49 eV below the conduction-band bottom. It takes more than one electron at once (negative U), and there the charge −2 lies 0.35 eV higher.", "Counting from the valence-band top, the study from r²SCAN+rVV10's energies, in the same gap, has (+1/−3) unsettled at 0.34 eV.", "At a charge of −3, its 5 nearest Se (at first 2.62 to 3.09 Å away) move about 0.05 Å outwards. At a charge of −1, one Se atom nearby moves 1.1 Å towards the site, and then has 1 Se at 2.37 Å, 1 Sb at 2.75 Å and 1 As at 2.86 Å, while one other Se atom moves 0.7 Å towards the site. At a charge of +1, one Se atom nearby moves 2.3 Å, into the empty site, and then has 4 Se at 2.49 to 2.95 Å.", "These further numbers aren't settled. By HSE06's own states, at +1, 0, −1, −2 and −3, (0/−1) lies 0.03 eV inside the valence band.", "At a charge of +1 it has in effect become Se on Sb's site beside a vacancy of Se. No barrier to that change was calculated, so a plain vacancy may persist, with other levels. Only the nearest neighbours are listed, so longer bonds may be left out."], "on_the_method": {"known_error": "This sort of defect wasn't checked systematically, but donors' levels deeper than 0.1 eV were 0.3 eV from measured ones on average, and anion vacancies' 0.5 eV."}}, "run_times": {"this_property": ["Our DFT code, r²SCAN single point, 2 runs (20 atoms): 14 s (20 k-points) and 42 s (72 k-points) on 4 vCPUs.", "Our DFT code, r²SCAN single point with band energies (20 atoms, 48 k-points, bands at 75 k-points): 3 s on one H100 GPU.", "Our DFT code, r²SCAN single point with band energies, 4 runs (20 atoms, 48 k-points): from 17 s (bands at 17 k-points) to 67 s (bands at 24 k-points) on 4 vCPUs, summing to 2.1 min.", "Our DFT code, HSE06 single point with band energies (20 atoms, 32 k-points, bands at 9 k-points): 10 min on 32 vCPUs (Intel Xeon).", "Our DFT code, r²SCAN single point with band energies (20 atoms, 48 k-points, bands at 4 k-points): 35 s on 4 vCPUs (Intel Xeon 6975P-C).", "Our DFT code, r²SCAN DFPT Γ-point phonons, permittivity and Born charges with their ground state (20 atoms, 72 k-points, further k-points of its own for the field's response): 14 s on one H100 GPU.", "pydefect, finite-size charge corrections, 38 runs: 2 to 4 s each on 4 vCPUs, summing to 1.8 min.", "Its runs, timed or not, include those on the perfect crystal, and the semilocal search for the defect's structures."]}}